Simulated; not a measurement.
{"formula": "Pt2Sn3", "space_group": "P6_3/mmc", "property": "lattice thermal conductivity", "of": {"temperature_K": 600}, "method": {"name": "the phonons' Boltzmann equation with three-phonon, four-phonon and isotope scattering but none by electrons, and wave-like tunnelling between branches, on forces from r²SCAN", "program": "The DFT code, phono3py 4.13 and FourPhonon 1.3, with our own scripts for the force constants", "known_error": "In our tests near 300 K, some in PBEsol, crystals that were too anharmonic for this method or had imaginary modes came out at 0.3 to 4 times the measured value."}, "notes": ["In r²SCAN the crystal has no gap, or one of under 0.1 eV. Heat that electrons carry, which is most of a good metal's, is left out, and so is their scattering of phonons. In our test, InAs, InSb and black phosphorus, whose calculated gaps are under 0.1 eV, came within 13% of their measured conductivities. Cu, TiC and θ-TaN came within 15% of the lattice's part in published calculations that have that scattering, but W was 4 times as high. Al was about 2 to 3.5 times as high as published even without it. TiN, HfN, TaC and NbC, which were checked for their high values, were 4 to 9 times as high as published lattice parts.", "The supercells' electrons are smeared by 0.2 eV, which weakens any anomaly that comes from the Fermi surface.", "Wavevectors q are in the reciprocal axes of the conventional cell.", "The values leave out spin–orbit coupling."], "caution": "Some of these results are doubtful; see the notes after them.", "structure": {"cell": {"a": 4.37, "c": 13.06}, "sites": [["Pt", "4f", "1/3", "2/3", 0.1429], ["Sn", "2b", 0, 0, 0.25], ["Sn", "4f", "1/3", "2/3", 0.571]], "relaxed_in": "r²SCAN", "starting_structure": "a measured one from the Crystallography Open Database"}, "values": {"conductivity_W_per_m_K": null}, "ground_state": {"method": "r²SCAN", "program": "dft", "energy_above_hull_meV_per_atom": 0, "magnetic_order": "none"}, "notes_on_the_results": {"notes": ["The conductivity isn't settled, since in displacements as large as thermal motion's at 600 K the cubic forces are 31.1% of the harmonic ones, and we trust force constants of the lattice at rest only up to 30%. Its phonons' widths are on average 7.9% of their frequencies. The fitted force constants give no imaginary phonon.", "The solution itself came to 0.74 W/(m K), as a mean over directions. That and the figures below may be far off, and count as no values. In our tests, crystals that were too anharmonic mostly came out at 0.4 to 0.9 times their measured conductivities, but CuI at 4 times. The force constants were fitted to the forces in 68 randomly displaced supercells, without the long-range forces of Born charges, which need a gap.", "By direction, the solution came to 0.80 W/(m K) in the plane of a and b, and 0.62 along c.", "The heat capacity is 1.90 MJ/(m³ K). In displacements as large as classical thermal motion's, the cubic forces are 31% of the harmonic ones. The strongest bonds set that figure, which says little of a loosely held atom. Over all the modes, most of which carry little heat, the phonons' widths are on average 7.9% of their frequencies. Four-phonon collisions make 22% of the scattering of those that carry the heat.", "Half of the heat is carried by phonons below 43 cm⁻¹, and nine tenths below 81, in a spectrum that reaches 186. Half is carried by free paths of over 5.3 nm, in modes that hold 1.3% of the heat capacity. Half is carried by phonons that are faster than 1.6 km/s, and half by those that live longer than 2.6 ps. These medians follow whichever modes still carry the heat, so more scattering can raise them.", "By frequency, in steps of 20 cm⁻¹ from zero, the shares of the heat are 14, 31, 22, 23, 5 and 1%, with 4% above 120. By branch, counted from the lowest at each wavevector, the first 6 carry 13, 16, 19, 9, 8 and 4%, and the other 24 together 31%.", "These are the 8 modes with the largest shares of the heat on this mesh of 845 wavevectors, each with its number of equivalent wavevectors, its frequency, speed and lifetime, and their joint share: branch 3 at q = (1/13, 0, 0), ×6, 25 cm⁻¹, 3.6 km/s, 12 ps, 7.0%; branch 1 at q = (1/13, 0, 0), ×6, 11 cm⁻¹, 1.6 km/s, 46 ps, 5.0%; branch 3 at q = (0, 0, 1/5), ×2, 21 cm⁻¹, 4.1 km/s, 25 ps, 4.7%; branch 2 at q = (1/13, 0, 1/5), ×12, 18 cm⁻¹, 2.0 km/s, 17 ps, 4.6%; branch 4 at q = (1/13, 0, 1/5), ×12, 31 cm⁻¹, 3.5 km/s, 4.1 ps, 3.5%; branch 5 at q = (1/13, 1/13, 0), ×6, 42 cm⁻¹, 3.3 km/s, 5.7 ps, 1.9%; branch 5 at q = (1/13, 1/13, 1/5), ×12, 45 cm⁻¹, 3.0 km/s, 3.0 ps, 1.6%; branch 10 at q = (1/13, 0, 2/5), ×12, 63 cm⁻¹, 3.1 km/s, 3.2 ps, 1.5%. The modes nearest Γ also stand for the longer waves that the mesh misses, so their shares, and those of the lowest frequencies, depend on the mesh. The four-phonon rates are sampled at random, so the lifetime and share of a mode that is scattered mostly that way can be far off.", "It would be 27% higher without four-phonon scattering, the same with one isotope of each element, and 1% lower by relaxation times, which treat every collision as resisting the flow. Tunnelling between modes gives 17% of it, or 0.13 W/(m K), which is left out of the shares of the heat above. Tunnelling isn't calculated again for any figure in grains, with one isotope or without four-phonon scattering. Our own correction for the longest sound waves, which phono3py's mesh samples poorly, gives 10% of the conductivity. In grains of 100 nm, whose walls scatter every phonon, it is 0.65 W/(m K), or 88% as much.", "At 600 K its phonons are strongly damped. Heat then also shifts their frequencies, which is left out, and can change the value by a third or more.", "A separate calculation of its harmonic spectrum, by frozen waves, found no imaginary mode at its own wavevectors."]}, "run_times": {"this_property": ["Drawing of randomly displaced supercells: 1 s on 4 vCPUs (AMD EPYC).", "r²SCAN single point, 72 runs: from 17 s (30 atoms, 36 k-points) to 2.5 min (50 atoms, 48 k-points) on 16 vCPUs, summing to 60 min.", "phono3py and FourPhonon, phonon Boltzmann transport with three-phonon scattering and randomly sampled four-phonon processes, after a fit of force constants to given forces (10 atoms, 845 three-phonon q-points): 2.2 min on 16 vCPUs (Intel Xeon).", "Together these used 17 vCPU-hours."]}}